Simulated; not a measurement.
{"formula": "MgPdAl2", "space_group": "Pnma", "property": "plasma frequency and Fermi velocity", "method": {"name": "r²SCAN", "program": "The DFT code and BoltzTraP2 26.3.1", "known_error": "In our tests on 28 metals, its plasma frequencies missed the measured ones by 13% in the median and were mostly too high, most of all in the magnets Fe and FeSn, at 1.7 and 2.6 times the measured."}, "notes": ["BoltzTraP2 interpolated the bands from 8892 irreducible k-points. The sums over the Fermi surface are at 300 K, without spin–orbit coupling. The plasma frequency is Drude's, unscreened. All electrons are taken to have one mean free path λ, which isn't calculated. Correlations that make electrons heavier are left out."], "structure": {"cell": {"a": 14.617, "b": 7.452, "c": 5.027}, "sites": [["Mg", "4c", 0.1094, 0.25, 0.2398], ["Mg", "4c", 0.3618, 0.25, 0.9459], ["Pd", "4c", 0.1864, 0.25, 0.7254], ["Pd", "4c", 0.431, 0.25, 0.454], ["Al", "8d", 0.0366, 0.0582, 0.746], ["Al", "8d", 0.2117, 0.5561, 0.9322]], "relaxed_in": "r²SCAN", "starting_structure": "a calculated one from the Alexandria database"}, "values": {"plasma_frequency_eV": 2.82, "rms_fermi_velocity_1e5_m_per_s": 5.02, "resistivity_times_mean_free_path_1e-16_ohm_m2": 34.1, "lowest_plasma_frequency_eV": 2.73, "highest_plasma_frequency_eV": 2.92, "resistivity_times_mean_free_path_along_best_axis_1e-16_ohm_m2": 31.9, "resistivity_times_mean_free_path_along_worst_axis_1e-16_ohm_m2": 37.2}, "ground_state": {"method": "r²SCAN", "program": "dft", "energy_above_hull_meV_per_atom": 0, "magnetic_order": "none"}, "notes_on_the_results": {"notes": ["The plasma frequency is 2.92 eV along c, 2.81 along b and 2.73 along a, with a root mean square of 2.82. On their own k-mesh, these sums have 0.21 states per eV and atom at the Fermi level.", "The resistivity times λ is 31.9 × 10⁻¹⁶ Ω m² along b, 33.6 along c and 37.2 along a, with a harmonic mean of 34.1."]}, "run_times": {"this_property": ["r²SCAN single point with band energies, 33 runs (32 atoms, 80 k-points): from 22 s (bands at 36 k-points) to 99 s (bands at 593 k-points) on 16 vCPUs, summing to 36 min.", "BoltzTraP2, band interpolation and Boltzmann transport, 5 runs (32 atoms): from 3 s (10 bands, 36 irreducible k-points) to 15 s (11 bands, 1,215 irreducible k-points) on 4 vCPUs (AMD EPYC), summing to 36 s.", "BoltzTraP2, band interpolation and Boltzmann transport, 2 runs (32 atoms): 67 s (11 bands, 3,325 irreducible k-points) and 6.6 min (12 bands, 8,892 irreducible k-points) on 32 vCPUs (AMD EPYC).", "Together these used 14 vCPU-hours."]}}